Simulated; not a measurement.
{"formula": "Li2AgSn", "space_group": "Fm-3m", "property": "electron–phonon coupling and superconductivity", "method": {"name": "An attempt at harmonic phonons and their coupling to the electrons by linear response in PBEsol, with spin–orbit coupling, and then at the isotropic Eliashberg equations, with an assumed μ* of 0.13, the conventional value (arXiv:cond-mat/9604124), which we take at the phonons' root mean square energy", "program": "dft"}, "notes": ["The second relaxation has no spin–orbit coupling.", "It's in PBEsol since we don't run r²SCAN's linear response with spin–orbit coupling.", "The remaining notes are on the crystal's structure and ground state.", "A real form can lie above another if it is made at high pressure or temperature. DFT can also misrank two forms, as r²SCAN puts rutile above anatase, and hcp Co above bcc."], "caution": "Some of these results are doubtful; see the notes after them.", "values": {"electron_phonon_coupling_lambda": null, "superconducting_temperature_K": null}, "structure": {"cell": {"a": 6.48}, "sites": [["Li", "8c", 0.25, 0.25, 0.25], ["Ag", "4a", 0, 0, 0], ["Sn", "4b", 0.5, 0.5, 0.5]], "relaxed_in": "r²SCAN", "starting_structure": "a calculated one from the Materials Project"}, "ground_state": {"method": "r²SCAN", "program": "dft", "energy_above_hull_meV_per_atom": 88, "magnetic_order": "none"}, "notes_on_the_results": {"notes": ["No value is given. In PBEsol it has an imaginary harmonic phonon, of 0.5i meV at q = (0.5, 0.5, 0) in the reciprocal axes of the cell that is given, which is small enough to be an error of the meshes or the functional. In that phonon, Li has 51% of the atoms' mean square displacement, Sn 32% and Ag 17%. Of the mean square motion between Li and its nearest neighbours (Sn and Ag), 1% is along the bonds and the rest across them. The interpolated phonons have a larger imaginary one, of 0.9i meV, which may be a real instability or the interpolation's fault. There were 3 runs, in which the phonons' mesh, the k-points and the Fermi surface's mesh stood for supercells of the following widths. At 14, 41 and 118 Å, some phonons came out imaginary between the calculated wavevectors, and λ was 0.76. At 18, 54 and 136 Å, a calculated phonon was imaginary, at 0.7i meV. At 18, 73 and 136 Å, a calculated phonon was imaginary, at 0.5i meV. The last run that gave numbers is the one at 14, 41 and 118 Å.", "The run's numbers follow all the same. They may be far off.", "The DFT code relaxed the crystal again in PBEsol, where its volume is 3.3% smaller. Linear response gave its harmonic phonons and their coupling to the electrons, with spin–orbit coupling, on a mesh that stands for a supercell 14 Å wide. The electrons' smearing of 0.4 eV, with which the phonons were calculated, can hide a weak charge-density wave. For the sums over the Fermi surface, the phonons and their coupling were interpolated onto a much denser mesh.", "Coupling: λ = 0.76, with 0.29 states per eV per atom at PBEsol's Fermi level. The phonons that couple have a logarithmic mean of 6.8 meV and a root mean square of 15.5 meV, so λ⟨ω²⟩ = 181 meV². That product goes inversely as the mass of the atoms that move, so it weighs light atoms most, and compares the strength of scattering only between crystals of like masses. The highest phonon is 46.3 meV.", "Phonons under 6.3 meV give half of λ. By wavevector, the 42% of the zone that couples most strongly gives half. The three lowest of the 12 branches give 69%. By the atoms that move, Li gives 0.10, Ag gives 0.32 and Sn gives 0.34.", "Transition: the isotropic Eliashberg equations give 2.3 K with an assumed repulsion of μ* = 0.13 at the phonons' root mean square energy, 2.9 K with 0.10 and 1.7 K with 0.16. McMillan's formula gives 2.6 K, and Allen and Dynes's 2.7 K.", "The anisotropic equations, which let the gap vary over the Fermi surface as it can in a clean crystal, and follow the density of states away from the Fermi level, give 2.4 K. At a quarter of that temperature, the middle 90% of the states at the Fermi level have gaps of 0.29 to 0.47 meV, a spread of 50% of their mean.", "The coupling makes the electrons 1 + λ = 1.76 times as heavy, and with that their heat capacity over the temperature is γ = 4.79 mJ/(mol K²) per formula unit. The bands alone give a plasma energy of E = 7.2 eV and a Fermi speed of v = 1.06 × 10⁶ m/s, in the mean over directions. Without defects, the London penetration depth is then ħc√(1 + λ)/E = 36 nm. Mitrović's fit gives a superconducting gap of Δ = 0.354 meV for the isotropic transition, and so a coherence length of ħv/(πΔ(1 + λ)) = 357 nm.", "With an eighth of the points on the mesh for the Fermi surface, λ comes out within 1%, and the transition within 0.1 K. The full mesh's density of states is within 3% of the converged one. These numbers are from the run at 14, 41 and 118 Å. The usual correction of the interpolated phonons, from a finer mesh of k-points, couldn't be had, so they are interpolated plainly, which can put λ a fifth or more off.", "The remaining notes are on the crystal's structure and ground state.", "The crystal lies 88 meV per atom above another structure of this formula, a measured one (COD 1509448) in space group F-43m."], "on_the_method": {"known_error": "In our tests on 11 heavy superconductors it gave 0.4 to 3.4 times the measured transition temperatures, and typically 0.8 times. Those runs had passed the checks that this one failed."}}, "run_times": {"this_property": ["PBEsol single point (4 atoms, 5×5×5 k-mesh): 4 s on 4 vCPUs (Intel Xeon).", "PBEsol relaxation, 2 runs (4 atoms): 6 s (8×8×8 k-mesh, 5 steps) and 13 s (15×15×15 k-mesh, 4 steps) on 4 vCPUs (Intel Xeon).", "PBEsol+SOC DFPT electron–phonon coupling with its ground state, Boltzmann resistivity and Eliashberg equations (4 atoms, 9×9×9 k-mesh, 3×3×3 q-mesh, 26×26×26 fine k- and q-mesh): 12 min on 60 vCPUs (Intel Xeon).", "PBEsol+SOC DFPT electron–phonon coupling with its ground state, Boltzmann resistivity and Eliashberg equations, completed despite an imaginary phonon, 2 runs (4 atoms, 4×4×4 q-mesh, 30×30×30 fine k- and q-mesh): 7.0 min (12×12×12 k-mesh) and 8.3 min (16×16×16 k-mesh) on 60 vCPUs (Intel Xeon).", "Together these used 27 vCPU-hours."]}}